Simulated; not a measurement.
{"formula": "SiP", "space_group": "R-3m", "property": "electronic permittivity and Born charges", "method": {"name": "HSE06 perturbation theory, with the ions held, on the structure from r²SCAN+rVV10", "program": "dft", "known_error": "In our tests of HSE06 on 19 crystals without moments, the electronic permittivity was typically 2% from the measured one, and at worst 35% too low."}, "notes": ["The indices and the reflectance, at normal incidence, hold well below the gap and above the vibrations, and the polarisability is by Clausius and Mossotti's relation. A single permittivity is a mean over directions, and the single index and the reflectance follow from the mean electronic permittivity. The principal indices are listed lowest first, and the birefringence is their spread.", "Tensors have x along a and y in the plane of a and b, and a Born tensor is that of the atom at its site's listed position, with a row for each direction of the field.", "The structure's stability wasn't tested in HSE06."], "caution": "Some of these results are doubtful; see the notes after them.", "values": {"electronic_permittivity": 8.5, "refractive_index": 2.92, "principal_refractive_indices": [2.568, 3.075, 3.075], "birefringence": 0.507, "reflectance_below_the_gap": 0.239, "electronic_polarisability_Å3_per_formula_unit": 6.98, "electronic_permittivity_tensor": [[9.46, 0, 0], [0, 9.46, 0], [0, 0, 6.6]], "born_charges_e": [{"site": "Si", "mean": 1.24, "tensor": [[1.64, 0, 0], [0, 1.64, 0], [0, 0, 0.46]]}, {"site": "P", "mean": -1.24, "tensor": [[-1.64, 0, 0], [0, -1.64, 0], [0, 0, -0.46]]}]}, "structure": {"cell": {"a": 3.527, "c": 22.805}, "sites": [["Si", "6c", 0, 0, 0.0512], ["P", "6c", 0, 0, 0.2388]], "relaxed_in": "r²SCAN+rVV10", "starting_structure": "a calculated one from the Alexandria database"}, "ground_state": {"method": "r²SCAN+rVV10", "program": "dft", "energy_above_hull_meV_per_atom": 0, "magnetic_order": "none"}, "notes_on_the_results": {"notes": ["Those differ slightly, which adds to the error of any difference between the runs, and can by itself fail a check.", "The field's first k-mesh was too coarse, so HSE06's response is from a finer one.", "Where the gap without exact exchange is narrow or closed, as it is here, HSE06's electronic permittivity can be far off.", "The remaining notes are on the crystal's structure and ground state.", "At its size, the gap in r²SCAN+rVV10 is typically 20 to 40% too narrow, by our tests, and can be under half the real one."]}, "run_times": {"this_property": ["HSE06 single point (4 atoms, 64 k-points): 7 s on 16 vCPUs (Intel Xeon).", "HSE06 DFPT permittivity and Born charges with their ground state (4 atoms, 64 k-points): 2.2 min on 16 vCPUs (Intel Xeon).", "HSE06 DFPT permittivity and Born charges with their ground state (4 atoms, 256 k-points, further k-points of its own for the field's response): 82 s on 16 vCPUs (Intel Xeon).", "Together these used 59 vCPU-minutes."]}}